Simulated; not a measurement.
{"formula": "Sr2CuCrO3S", "space_group": "P4/nmm", "property": "infrared spectrum", "method": {"name": "r²SCAN, from the harmonic vibrations at Γ and the Born charges, with those charges from Berry phases, and with the electronic permittivity in HSE06", "program": "dft", "known_error": "In our tests of r²SCAN on 200 measured infrared and Raman lines of 41 crystals, half of the frequencies were within 1.6% and nine in ten within 7%, soft ones worst, but no intensity was compared with a measurement; none of those tests was on a magnet."}, "notes": ["By symmetry, the optical modes are 6A1g + 2B1g + 8Eg, seen in Raman spectra alone; 6A2u + 7Eu, seen in infrared spectra alone; and B2u, seen in neither.", "Only a few kinds of bond are examined in naming a mode's motion, so it may also stretch others.", "The magnetic order has less symmetry than the atoms, and the modes are averaged over its domains, so any splitting that it causes is left out.", "The lines are at their harmonic, transverse frequencies. Stability away from Γ wasn't calculated. Intensities are areas, averaged over directions and for a mole of the formula as it's written. A relative one has the largest as 100, and is null where symmetry forbids the line. Brackets give the direction of the field that is absorbed. Only the main shares of the kinetic energy are given.", "The remaining notes are on the crystal's structure and ground state.", "r²SCAN can choose the wrong magnetic order, or give one to a crystal that really has none."], "caution": "Some of these results are doubtful; see the notes after them.", "structure": {"origin_choice": 2, "cell": {"a": 3.901, "c": 15.342}, "sites": [["Sr", "2c", 0.25, 0.25, 0.1855], ["Sr", "2c", 0.25, 0.25, 0.4122], ["Cu", "2a", 0.75, 0.25, 0], ["Cr", "2c", 0.25, 0.25, 0.6945], ["O", "2c", 0.25, 0.25, 0.5719], ["O", "4f", 0.75, 0.25, 0.2895], ["S", "2c", 0.25, 0.25, 0.9087]], "relaxed_in": "r²SCAN", "starting_structure": "a calculated one from the Materials Project"}, "values": {"infrared_active_lines": 13, "strongest_line_cm-1": 530, "its_intensity_km_per_mol": 1642, "total_intensity_km_per_mol": 5576, "highest_polar_longitudinal_frequency_cm-1": 704, "lines": [{"frequency_cm-1": 60, "symmetry": "Eg", "relative_intensity": null, "raman_active": true, "kinetic_energy": "Sr 52%, Cr 15%"}, {"frequency_cm-1": 61, "symmetry": "Eu (⊥ c)", "relative_intensity": 0, "raman_active": false, "kinetic_energy": "Cu 69%, Sr 20%"}, {"frequency_cm-1": 84, "symmetry": "Eg", "relative_intensity": null, "raman_active": true, "kinetic_energy": "Cu 72%"}, {"frequency_cm-1": 87, "symmetry": "A2u (∥ c)", "relative_intensity": 1, "raman_active": false, "kinetic_energy": "Cu 54%, Sr 21%"}, {"frequency_cm-1": 96, "symmetry": "B1g", "relative_intensity": null, "raman_active": true, "kinetic_energy": "Cu 100%"}, {"frequency_cm-1": 106, "symmetry": "Eu (⊥ c)", "relative_intensity": 4, "raman_active": false, "kinetic_energy": "Sr 84%"}, {"frequency_cm-1": 116, "symmetry": "Eg", "relative_intensity": null, "raman_active": true, "kinetic_energy": "Sr 95%"}, {"frequency_cm-1": 119, "symmetry": "A1g", "relative_intensity": null, "raman_active": true, "kinetic_energy": "Sr 64%, Cr 17%, O 17%"}, {"frequency_cm-1": 166, "symmetry": "Eu (⊥ c)", "relative_intensity": 19, "raman_active": false, "kinetic_energy": "O 51%, Sr 21%, Cr 16%"}, {"frequency_cm-1": 168, "symmetry": "A2u (∥ c)", "relative_intensity": 9, "raman_active": false, "kinetic_energy": "Sr 35%, S 33%, Cu 26%"}, {"frequency_cm-1": 177, "symmetry": "Eg", "relative_intensity": null, "raman_active": true, "kinetic_energy": "O 45%, Sr 28%, Cr 26%"}, {"frequency_cm-1": 182, "symmetry": "Eu (⊥ c)", "relative_intensity": 36, "raman_active": false, "kinetic_energy": "S 73%, Sr 19%"}, {"frequency_cm-1": 193, "symmetry": "A2u (∥ c)", "relative_intensity": 17, "raman_active": false, "kinetic_energy": "Sr 59%, S 17%, Cr 15%"}, {"frequency_cm-1": 200, "symmetry": "A1g", "relative_intensity": null, "raman_active": true, "kinetic_energy": "Sr 85%"}, {"frequency_cm-1": 210, "symmetry": "A1g", "relative_intensity": null, "raman_active": true, "kinetic_energy": "Cr 46%, Sr 39%"}, {"frequency_cm-1": 233, "symmetry": "A2u (∥ c)", "relative_intensity": 0, "raman_active": false, "kinetic_energy": "Sr 33%, Cr 28%, S 26%"}, {"frequency_cm-1": 237, "symmetry": "Eu (⊥ c)", "relative_intensity": 2, "raman_active": false, "kinetic_energy": "O 61%, Cr 30%"}, {"frequency_cm-1": 241, "symmetry": "Eg", "relative_intensity": null, "raman_active": true, "kinetic_energy": "S 85%"}, {"frequency_cm-1": 253, "symmetry": "Eg", "relative_intensity": null, "raman_active": true, "kinetic_energy": "O 73%, Cr 20%"}, {"frequency_cm-1": 284, "symmetry": "A1g", "relative_intensity": null, "raman_active": true, "kinetic_energy": "S 93%"}, {"frequency_cm-1": 293, "symmetry": "B1g", "relative_intensity": null, "raman_active": true, "kinetic_energy": "O 100%"}, {"frequency_cm-1": 294, "symmetry": "B2u", "relative_intensity": null, "raman_active": false, "kinetic_energy": "O 100%"}, {"frequency_cm-1": 383, "symmetry": "Eu (⊥ c)", "relative_intensity": 80, "raman_active": false, "kinetic_energy": "O 75%, Cr 24%"}, {"frequency_cm-1": 383, "symmetry": "Eg", "relative_intensity": null, "raman_active": true, "kinetic_energy": "O 75%, Cr 24%"}, {"frequency_cm-1": 421, "symmetry": "A2u (∥ c)", "relative_intensity": 25, "raman_active": false, "kinetic_energy": "O 72%, Cr 24%"}, {"frequency_cm-1": 450, "symmetry": "A1g", "relative_intensity": null, "raman_active": true, "kinetic_energy": "O 87%"}, {"frequency_cm-1": 530, "symmetry": "Eu (⊥ c)", "relative_intensity": 100, "raman_active": false, "kinetic_energy": "O 90%", "motion": "stretches Cr–O"}, {"frequency_cm-1": 530, "symmetry": "Eg", "relative_intensity": null, "raman_active": true, "kinetic_energy": "O 90%", "motion": "stretches Cr–O"}, {"frequency_cm-1": 638, "symmetry": "A2u (∥ c)", "relative_intensity": 47, "raman_active": false, "kinetic_energy": "O 87%", "motion": "stretches Cr–O"}, {"frequency_cm-1": 661, "symmetry": "A1g", "relative_intensity": null, "raman_active": true, "kinetic_energy": "O 83%, Cr 17%", "motion": "stretches Cr–O"}]}, "ground_state": {"method": "r²SCAN", "program": "dft", "energy_above_hull_meV_per_atom": 25, "magnetic_order": "antiferromagnetic"}, "notes_on_the_results": {"notes": ["Those differ slightly, which adds to the error of any difference between the runs, and can by itself fail a check.", "The field's k-mesh was a little too coarse. So HSE06's response is corrected by half of the change that PBEsol+U shows from that mesh to a converged one, since HSE06's electronic permittivity changed by about that share in our tests. Uncorrected, the mean electronic permittivity is 4.79. In our tests HSE06's electronic permittivity was 5% below the measured one in MnO, and 7 to 25% below PBEsol+U's in four oxides.", "The second strongest line, at 383 cm⁻¹, is 80% as strong as the strongest, so a small error could make them change places.", "The Born charges, as means over directions and each element's atoms, are 2.63 for Sr, 0.74 for Cu, 3.52 for Cr, −2.53 for O and −1.94 for S. A line's dipole needn't follow from the mean Born charges, since their principal values run from 0.37 to 0.93 for Cu, from 2.69 to 3.94 for Cr and from −4.04 to −1.85 for O.", "The remaining notes are on the crystal's structure and ground state.", "Without a U, the gap in r²SCAN of a compound with moments on an open d shell can be several times too narrow."]}, "run_times": {"this_property": ["r²SCAN finite-difference Γ-point phonons with their ground state (32 atoms, 32 k-points, spin-polarised): 25 min on 16 vCPUs (AMD EPYC).", "r²SCAN single point with Berry-phase polarisation, 21 runs (32 atoms, 72 k-points, spin-polarised): 20 s to 2.3 min each on 16 vCPUs, summing to 27 min.", "HSE06 single point (32 atoms, 12 k-points, spin-polarised): 89 s on 16 vCPUs (Intel Xeon).", "HSE06 DFPT permittivity and Born charges with their ground state (32 atoms, 12 k-points, spin-polarised): 34 min on 32 vCPUs (Intel Xeon).", "PBEsol+U single point (32 atoms, 18 k-points, spin-polarised): 28 s on 4 vCPUs (AMD EPYC).", "PBEsol+U single point (32 atoms, 100 k-points, spin-polarised): 42 s on 16 vCPUs (Intel Xeon).", "PBEsol+U single point with band energies, 4 runs (32 atoms, 100 k-points, spin-polarised): from 51 s (bands at 5 k-points) to 68 s (bands at 47 k-points) on 16 vCPUs (Intel Xeon), summing to 4.0 min.", "PBEsol+U DFPT permittivity and Born charges with their ground state (32 atoms, 12 k-points, spin-polarised): 4.1 min on 16 vCPUs (Intel Xeon).", "PBEsol+U DFPT permittivity and Born charges with their ground state (32 atoms, 50 k-points, further k-points of its own for the field's response, spin-polarised): 6.0 min on 16 vCPUs (Intel Xeon).", "Together these used 36 vCPU-hours."]}}